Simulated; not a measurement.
{"formula": "LaLuO3", "space_group": "Pnma", "property": "vacancy", "of": {"defect": "La vacancy", "charge": 0}, "method": {"name": "r²SCAN supercell, relaxed in a fixed cell", "program": "dft", "known_error": "In 25 pure metals the vacancy's energy was 0.3 eV from the measured one on average and up to 1.1 eV off, and five vacancies other than O's in compounds with a gap were 0.2 to 1.1 eV too low; no alloy or metallic compound was checked, and of magnetic compounds only two oxides, whose O vacancies were 0.3 and 0.9 eV too high."}, "notes": ["It is in a supercell of 80 atoms that repeats every 11.6 Å.", "In the compound the chemical potential of La is at most its element's, and wherever it is lower, the vacancy costs less by as much.", "Only the neutral defect was calculated, though in a crystal with a gap a charged one may cost less.", "The remaining notes are on the crystal's structure and ground state.", "The gap in r²SCAN is typically 20 to 30% too narrow, by our tests."], "caution": "Some of these results are doubtful; see the notes after them.", "values": {"formation_energy_with_its_atom_put_in_its_element_eV": 12.38, "the_same_with_no_atom_moved_eV": 14.66, "element_as": "double hcp La (space group P6_3/mmc)", "change_of_net_moment_muB": null}, "structure": {"cell": {"a": 6.009, "b": 8.373, "c": 5.818}, "sites": [["La", "4c", 0.0491, 0.25, 0.4856], ["Lu", "4a", 0, 0, 0], ["O", "4c", 0.4498, 0.25, 0.62], ["O", "8d", 0.1963, 0.5637, 0.6947]], "relaxed_in": "r²SCAN", "starting_structure": "a calculated one from the Materials Project"}, "ground_state": {"method": "r²SCAN", "program": "dft", "energy_above_hull_meV_per_atom": 0, "magnetic_order": "none"}, "notes_on_the_results": {"notes": ["Relaxing moves the nearest atoms: 6 O by between 0.24 Å inwards and 0.62 Å outwards. The distances that shorten by 0.4 Å or more, to under 3.6 Å, are 1 La–O from 3.57 to 2.82 Å, 1 O–O from 3.12 to 1.49 Å, 1 La–O from 3.68 to 3.15 Å and 4 Lu–O from 4.23 to 3.49 Å.", "It has no moment in this cell, where both spins share an odd number of electrons equally, though a lone vacancy would have at least one unpaired. The crystal's gap in r²SCAN is 4.65 eV, and the vacancy leaves 2.0 empty states in it, about 3.7 eV above the valence band, and 1.0 holes in the valence band or near it.", "Many real oxides, nitrides and halides trap a hole on one or two anions beside a cation's vacancy, and a functional without exact exchange tends to spread it. So such a vacancy's empty levels may lie much deeper in the gap, and nothing here shows that it is a shallow acceptor.", "One La lies 8.4 Å away, about as far as the supercell reaches, yet its bond to one O, which is 6.3 Å from the defect, goes from 2.76 to 2.92 Å. So the distortion may be that of the defect and its copies together, and a lone one's may differ. A learned potential (PET-OMat) gave DFT its first guess. It also pushed the atoms around this vacancy to look for other minima, and the lowest that it reached in that way led DFT to the form that counts. Such a search can miss a still lower one. Four further starting structures for DFT had a new bond between two of the vacancy's anions. Those gave no clearly lower form. Also relaxed: the same site from its first guess, 0.26 eV higher (its largest move is O's 0.60 Å and its shortest new contact is La–O at 2.90 Å); the same site from a starting structure with bonded anions, 0.70 eV higher (its largest move is O's 2.06 Å and its shortest new contact is O–O at 1.49 Å); the same site from a starting structure with bonded anions, 1.32 eV higher (its largest move is O's 1.74 Å and its shortest new contact is O–O at 1.50 Å)."]}, "run_times": {"this_property": ["The learned potential PET-OMat, relaxations of a supercell with a vacancy (79 atoms, 1 defect position): 61 s on 16 vCPUs (Intel Xeon).", "r²SCAN relaxation in a fixed cell, 12 runs (8 k-points): from 56 s (80 atoms, 6 steps) to 3.6 min (79 atoms, spin-polarised, 10 steps) on 16 vCPUs (AMD EPYC), summing to 24 min.", "r²SCAN single point, 22 runs (79 atoms): from 44 s (8 k-points) to 2.1 min (8 k-points, spin-polarised) on 16 vCPUs (AMD EPYC), summing to 28 min.", "r²SCAN single point, 4 runs: from 12 s (20 atoms, 32 k-points) to 9.8 min (79 atoms, 8 k-points, spin-polarised) on 4 vCPUs, summing to 16 min.", "Together these used 15 vCPU-hours.", "Its runs, timed or not, include those on the perfect crystal, but not any shared ones behind its element's energy."]}}